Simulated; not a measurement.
{"material": "amorphous Hf₆₇Al₂₃Mg₁₀ oxide", "family": "amorphous high-κ oxides", "design": {"base": "Hf", "second": "Al", "second_percent": 23, "third": "Mg", "third_percent": 10, "fourth": null, "fourth_percent": 0, "nitrogen": 0}, "nominal_atomic_percent": {"Al": 8.26, "Hf": 24.06, "Mg": 3.59, "O": 64.09}, "method": "One cell of this glass, which learned potentials quenched from the melt and DFT then relaxed. One cell's values scatter about the glass's. Springs kept the hot anions from pairing. So fast a quench leaves more disorder than a real glass has, and the composition may really crystallise or unmix. VASP then calculated the cells in r²SCAN+rVV10 at one k-point, without spin. A cell counts as relaxed if no force is over 0.15 eV/Å. A learned potential proposes how the ions follow a strain or a field, and directions in which it slides are pinned. That can leave one cell's modulus a fifth too high. The moduli are Voigt's averages, an upper bound. Neighbours are counted within 1.32 times the cation's usual distance to its three nearest anions, and their means are over the cations. The mean bond length averages each kind of bond's median. The formation energy is from the elements' crystals and molecules, whose runs had their own cutoff and k-meshes, with no correction. The electrons' responses are plain r²SCAN's. The spectrum is of independent electrons on a finer mesh, with the empty bands raised by HSE06's shift. Tauc's line is fitted where α is 30,000 to 200,000 per cm, and no gap is given where it ends well below the cells' lowest transitions. The index is at 633 nm, from ε∞ in a finite field, with that spectrum's dispersion.", "check_against_measurements": {"summary": "Against measurements on dense films and bulk glasses of oxides and oxynitrides, this method's mean error, and its root-mean-square error in a change, were: density 1% low and 5% (45 cases); Young's modulus 18% low and 21% (29 cases); index 1% high and 3% (34 cases); dielectric constant κ 3% low and 37% (76 cases); Tauc gap 13% low and 23% (31 cases, and 1 with no value). Over amorphous materials of all sorts, they were 1% high and 2% for 50 bond lengths, and 1% high and 13% for 53 coordination numbers. No formation energy or thermal conductivity was compared.", "properties": {"density": {"bar": "met", "least_change_taken_as_resolved": "12%"}, "Young's modulus": {"bar": "missed, with an error in a change of 21% (23% among films), against a bar of 11% and 64% for predicting no change", "least_change_taken_as_resolved": "26%"}, "refractive index": {"bar": "missed, with an error in a change of 4.1% among films, against a bar of 3.5% and 19% for predicting no change", "least_change_taken_as_resolved": "7%"}, "dielectric constant κ": {"bar": "missed, with an error in a change of 37% (45% among films), against a bar of 15% and 90% for predicting no change", "least_change_taken_as_resolved": "57%"}, "Tauc gap": {"bar": "missed, with an error in a change of 23%, against a bar of 9% and 39% for predicting no change", "least_change_taken_as_resolved": "26%"}, "mean bond length": {"bar": "missed, with an error in a change of 2.7% among films, against a bar of 2% and 22% for predicting no change", "least_change_taken_as_resolved": "4%"}, "mean coordination number": {"bar": "missed, with an error in a change of 13% (15% among films), against a bar of 10% and 69% for predicting no change", "least_change_taken_as_resolved": "17%"}}}, "atoms_in_the_cell": {"Al": 8, "Hf": 23, "Mg": 4, "O": 62}, "density_g_per_cm3": 7.828, "youngs_modulus_gpa": 165.967, "mean_coordination": 5.8, "mean_bond_length_angstrom": 2.036, "formation_energy_ev_per_atom": -3.571, "bulk_modulus_gpa": 154.738, "shear_modulus_gpa": 62.807, "failures": [], "structure_from_the_learned_potential": {"cubic_cell_side_angstrom": 10.476, "positions_angstrom": {"Al": [[6.972, 1.785, 10.019], [4.555, 4.052, 0.5], [8.018, 1.165, 7.548], [8.505, 9.649, 9.959], [0.666, 8.055, 5.269], [0.411, 8.766, 7.784], [4.515, 1.76, 8.606], [7.057, 3.748, 2.345]], "Hf": [[5.703, 1.624, 5.08], [6.055, 7.148, 10.295], [8.356, 3.596, 5.09], [8.826, 6.601, 2.77], [7.79, 0.834, 2.399], [1.021, 1.728, 7.595], [3.419, 3.937, 6.701], [3.139, 9.837, 4.811], [0.438, 9.526, 1.913], [1.173, 4.797, 1.764], [10.453, 6.866, 10.15], [3.885, 4.674, 3.541], [4.696, 10.223, 1.992], [5.642, 9.49, 7.914], [9.402, 3.755, 10.114], [2.022, 1.781, 1.682], [2.438, 9.836, 9.812], [6.399, 4.234, 8.026], [3.28, 7.124, 7.493], [8.278, 8.865, 5.385], [0.876, 4.267, 4.797], [0.043, 0.703, 4.794], [6.177, 6.598, 5.761]], "Mg": [[2.008, 4.085, 9.402], [5.622, 7.515, 2.872], [3.19, 7.019, 0.806], [9.226, 6.104, 7.148]], "O": [[0.323, 7.207, 6.846], [7.858, 3.08, 8.838], [9.77, 4.76, 5.883], [5.048, 8.088, 6.479], [3.954, 0.015, 8.55], [1.156, 9.228, 3.893], [7.812, 7.406, 6.682], [9.674, 1.461, 6.754], [10.015, 2.692, 4.381], [2.024, 3.454, 3.163], [2.871, 5.879, 2.353], [8.709, 10.422, 4.022], [7.228, 2.498, 3.604], [7.128, 7.738, 4.136], [6.387, 0.657, 0.919], [1.621, 3.143, 6.264], [1.07, 0.392, 0.463], [0.496, 0.927, 2.812], [6.956, 8.861, 9.466], [4.529, 7.919, 8.915], [1.773, 0.681, 5.764], [4.856, 8.343, 1.133], [5.388, 2.979, 9.824], [6.201, 0.999, 8.533], [1.85, 8.015, 8.771], [2.891, 2.534, 8.404], [7.134, 6.868, 1.539], [8.492, 0.784, 9.303], [0.376, 3.09, 1.013], [7.304, 2.211, 6.182], [9.972, 7.738, 1.488], [9.644, 7.615, 4.349], [1.963, 8.568, 0.909], [9.618, 5.355, 0.999], [2.584, 5.287, 7.965], [5.34, 3.933, 2.079], [4.455, 3.127, 4.795], [4.641, 0.22, 5.923], [10.18, 9.441, 6.128], [7.369, 10.096, 6.763], [2.899, 3.486, 0.675], [3.238, 0.745, 3.119], [9.607, 5.509, 8.984], [6.856, 5.74, 9.142], [2.706, 5.195, 5.157], [1.115, 10.351, 8.341], [9.723, 8.569, 9.195], [4.861, 5.529, 7.011], [6.094, 0.327, 3.433], [7.935, 4.848, 3.414], [4.566, 5.742, 0.103], [7.26, 4.874, 6.331], [0.177, 5.521, 3.338], [4.277, 8.862, 3.523], [8.913, 10.046, 1.214], [7.859, 2.8, 1.014], [1.614, 5.804, 0.03], [5.048, 2.843, 7.231], [0.335, 3.083, 8.902], [3.543, 0.68, 0.589], [2.426, 8.222, 5.908], [5.236, 5.99, 4.076]]}}, "structure_relaxed_by_dft": {"cubic_cell_side_angstrom": 10.47, "positions_angstrom": {"Al": [[6.964, 1.78, 10.014], [4.55, 4.048, 0.502], [8.014, 1.181, 7.551], [8.495, 9.641, 9.959], [0.663, 8.059, 5.265], [0.411, 8.763, 7.775], [4.514, 1.751, 8.604], [7.055, 3.753, 2.344]], "Hf": [[5.706, 1.618, 5.083], [6.057, 7.146, 10.287], [8.348, 3.6, 5.085], [8.839, 6.598, 2.759], [7.779, 0.841, 2.398], [1.025, 1.73, 7.59], [3.419, 3.926, 6.691], [3.137, 9.835, 4.814], [0.44, 9.515, 1.912], [1.17, 4.797, 1.758], [0.007, 6.873, 10.121], [3.884, 4.662, 3.541], [4.687, 10.217, 1.992], [5.636, 9.484, 7.896], [9.395, 3.756, 10.1], [2.015, 1.781, 1.682], [2.438, 9.817, 9.805], [6.385, 4.231, 8.03], [3.277, 7.105, 7.49], [8.266, 8.869, 5.375], [0.873, 4.27, 4.799], [0.037, 0.708, 4.789], [6.172, 6.591, 5.759]], "Mg": [[2.002, 4.082, 9.396], [5.619, 7.508, 2.875], [3.193, 7.0, 0.794], [9.209, 6.107, 7.153]], "O": [[0.307, 7.208, 6.838], [7.858, 3.069, 8.812], [9.753, 4.78, 5.869], [5.024, 8.078, 6.466], [3.953, 0.009, 8.552], [1.16, 9.24, 3.896], [7.794, 7.411, 6.682], [9.67, 1.459, 6.753], [10.011, 2.695, 4.39], [2.02, 3.451, 3.164], [2.882, 5.859, 2.337], [8.698, 10.432, 4.028], [7.209, 2.501, 3.602], [7.119, 7.734, 4.141], [6.375, 0.659, 0.921], [1.613, 3.149, 6.269], [1.063, 0.379, 0.455], [0.48, 0.933, 2.799], [6.953, 8.851, 9.454], [4.515, 7.917, 8.915], [1.77, 0.698, 5.762], [4.857, 8.34, 1.13], [5.389, 2.977, 9.817], [6.197, 0.993, 8.527], [1.824, 7.978, 8.788], [2.89, 2.522, 8.401], [7.133, 6.866, 1.537], [8.481, 0.785, 9.31], [0.378, 3.088, 1.001], [7.305, 2.21, 6.176], [9.984, 7.73, 1.469], [9.643, 7.632, 4.327], [1.977, 8.556, 0.918], [9.621, 5.356, 0.996], [2.581, 5.275, 7.964], [5.338, 3.934, 2.078], [4.446, 3.118, 4.802], [4.645, 0.212, 5.934], [10.169, 9.438, 6.124], [7.365, 10.102, 6.759], [2.896, 3.479, 0.678], [3.236, 0.744, 3.128], [9.625, 5.504, 8.975], [6.879, 5.73, 9.151], [2.709, 5.195, 5.159], [1.138, 10.332, 8.323], [9.717, 8.578, 9.19], [4.857, 5.523, 7.026], [6.094, 0.315, 3.437], [7.948, 4.845, 3.406], [4.571, 5.733, 0.084], [7.245, 4.867, 6.329], [0.184, 5.528, 3.341], [4.277, 8.858, 3.526], [8.895, 10.026, 1.222], [7.851, 2.801, 1.011], [1.631, 5.795, 0.024], [5.05, 2.827, 7.224], [0.332, 3.082, 8.892], [3.532, 0.684, 0.586], [2.409, 8.236, 5.927], [5.236, 5.979, 4.075]]}}, "run_times": ["melt and quench on the learned potential PET-MAD-S 1.6, 3 runs (97 to 100 atoms): 5,415 to 5,777 s each on 4 vCPUs (Intel Xeon).", "r²SCAN+rVV10 relaxation in VASP, 6 runs (97 to 100 atoms): 268 to 556 s each on 16 vCPUs (AMD EPYC, Intel Xeon).", "r²SCAN response to a field in VASP, 4 runs (98 to 100 atoms): 794 to 1,299 s each on 16 vCPUs (AMD EPYC, Intel Xeon).", "r²SCAN+rVV10 force constants in VASP, 4 runs (98 to 100 atoms): 288 to 723 s each on 16 vCPUs (AMD EPYC).", "r²SCAN+rVV10 elastic constants in VASP, 6 runs (97 to 100 atoms): 693 to 1,341 s each on 16 vCPUs (AMD EPYC, Intel Xeon).", "HSE06 levels in VASP, 4 runs (98 to 100 atoms): 155 to 241 s each on 16 vCPUs (AMD EPYC).", "r²SCAN optical spectrum in VASP, 4 runs (98 to 100 atoms): 534 to 723 s each on 16 vCPUs (AMD EPYC, Intel Xeon).", "melt and quench on the learned potential PET-MAD-S 1.6 (with VASP's single points, to correct its pressure), 3 runs (98 to 100 atoms): 6,756 to 7,122 s each on 4 vCPUs (AMD EPYC, Intel Xeon)."]}